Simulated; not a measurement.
{"formula": "Tl2Cd2(SO4)3", "space_group": "P2_13", "property": "the elastic constants, and the bulk, shear and Young's moduli, in HSE06+D3", "method": {"name": "small strains in HSE06, starting from the crystal as relaxed in HSE06+D3", "program": "dft", "run_in": "HSE06+D3", "in_general": "The crystal is relaxed in HSE06, with D3 dispersion if its ground state is in HSE06+D3 or has layers, chains or molecules, and strained slightly along each independent direction, in its magnetic order. Each cell's atoms are relaxed on a coarse k-mesh, and r²SCAN's change of stress on a fine one corrects for that, except in magnetic, correlated or nearly gapless insulators. The moduli are Hill's means at 0 K. The DFT code relaxes the crystal and each strained cell's atoms, and gives the stresses. Our own scripts combine them and fit the constants."}, "caution": "Some of these results are doubtful; see the notes after them.", "values": {"bulk_modulus_in_HSE06+D3_in_GPa": null, "shear_modulus_in_HSE06+D3_in_GPa": null, "Young's_modulus_in_HSE06+D3_in_GPa": null}, "structure": {"cell": {"a": 10.503}, "sites": [["Tl", "4a", 0.0536, 0.0536, 0.0536], ["Tl", "4a", 0.8159, 0.8159, 0.8159], ["Cd", "4a", 0.3345, 0.3345, 0.3345], ["Cd", "4a", 0.5893, 0.5893, 0.5893], ["S", "12b", 0.018, 0.2213, 0.376], ["O", "12b", 0.002, 0.5887, 0.1672], ["O", "12b", 0.0063, 0.0555, 0.7449], ["O", "12b", 0.0294, 0.808, 0.2231], ["O", "12b", 0.0973, 0.8469, 0.7432]], "relaxed_in": "HSE06+D3", "starting_structure": "a measured one from the Crystallography Open Database"}, "notes_on_the_results": {"notes": ["There are no elastic constants in HSE06+D3. The strained cells are first relaxed in r²SCAN+rVV10, from HSE06+D3's structure. There a strain of about 1% moves atoms by up to 0.53 Å, too far for the stresses to be taken as linear in it. So in that functional, and at that lattice, the crystal is very soft along that motion, or unstable. Atoms of the site O2 move furthest, one of them roughly along [012], under the strain ε₂ = −1%, ε₅ = +1.5%."], "on_the_method": {"caveats": ["D3's coefficients change steeply with this crystal's size, which may have given it a false cell, energy, modulus or magnetic order."]}}, "run_times": {"this_calculation": ["r²SCAN+rVV10 relaxation in a fixed cell for the elastic constants, 3 runs (76 atoms, 3×3×3 k-mesh): from 11 min (11 steps) to 38 min (30 steps) on 16 vCPUs (AMD EPYC), summing to 75 min."]}}